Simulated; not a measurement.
{"step": "cyclo[C(CH3)(O)CHCHCHCH]* → (MeCp)* + O*", "abbreviations": {"MeCp": "methylcyclopentadienyl, C6H7"}, "face": "Ru(0001)", "about": "Part of a network of reactions for the thermal atomic layer deposition of Ru on itself. The slab was cut from the crystal at rev-vdW-DF2's lattice (a = 2.711, c = 4.276 Å), and is 6.4 Å thick, with its lowest 50% of atoms held. In rev-vdW-DF2's tests of this slab with Cl, CO and an adatom, a finer k-mesh than the energies' moved an energy of adsorption by up to 0.01 eV (0.5%), a wider cell (where the site was the same) by 0.01 eV (0.6%), and more held layers by 0.07 eV (3.3%), where the percentages are of those energies' mean size.", "method": "Plane-wave PAW DFT in our DFT code. rev-vdW-DF2 made the structures and vibrations, from starts that learned potentials proposed, and r²SCAN+rVV10, optB88-vdW and RPBE are single points on those structures. optB88-vdW is close kin to rev-vdW-DF2, so their agreement shows little, and RPBE has no dispersion, so it binds large fragments too weakly. A star marks what is adsorbed. Each fragment is alone in its cell on a clean face, where a film that grows is crowded and rough. Energies are electronic, with no zero-point energy unless they say so. The slab is Ru64, with its lowest 32 atoms held, in a cell of 1.02 nm² by 25 Å, with a dipole correction. Its k-mesh is 2×2 shifted for structures and 3×3 shifted for energies, which are extrapolated from a Gaussian smearing of 0.2 eV. Each energy had a search for lower electronic states. rev-vdW-DF2's also tested for a magnet, and the other methods have spin only where it found one. Wavenumbers are with the slab held still, so by the reduced mass the stretch of a bond to one of its atoms is too low, by up to about half where that atom is much the lighter. Reactants and products are each at their lowest found, and apart, from runs that aren't among those timed here. Atoms count as bonded within 1.22 times the sum of their covalent radii plus 0.1 Å, and hollows of different stacking aren't told apart.", "search": "The learned potential PET-MAD began 18 scans and 40 guesses with the bonds half made, and refined the lowest, which it also tried at 24 other places. Another learned potential climbed from 32 copies of the lowest tops. DFT tried 2 of the lowest paths, and a lower one may exist. Moves between sites and conformers are taken to be faster than the step. One calculator jumped between all these structures, which is the likely cause of any warning on its trajectory's energy.", "known_errors": ["Against 15 barriers of small molecules on Ru, Rh, Ir and NiAl, derived from measurements (three are those of functionals that match molecular beams, one of them RPBE), the mean absolute error was 0.41 eV (46% of the mean size) in rev-vdW-DF2, 0.50 (55%) in r²SCAN+rVV10, 0.35 (39%) in optB88-vdW and 0.16 (18%) in RPBE. On average rev-vdW-DF2 put the 7 from the gas 0.56 eV (77%) too low, the 5 splittings on the surface 0.29 eV (31%) too low and the 3 recombinations 0.28 eV (22%) too high. In rev-vdW-DF2, 29 differences between them of over 0.2 eV (0.87 on average) were 58% off, and 86% had the right sign. So rev-vdW-DF2 missed our pass mark (0.2 eV and 25%, with differences under 50% off and 85% right in sign). RPBE met it. Trends between faces are barely tested. No measured case had a halogen, a precursor or a large ligand, or was on Mo or a silicide.", "A random 162 steps were searched again on PET-MAD alone, about three times as hard and from another seed. In rev-vdW-DF2 its top was over 0.1 eV lower (about 14% of a typical barrier) in 24, and that much higher in 11. Only 10 of the lower ones were converged saddles that lead to the products, and those were at most 0.5 eV lower.", "As a test of the program alone, VASP made r²SCAN+rVV10 single points on the same structures for 1099 steps of smaller fragments without spin. Its barriers differed from our DFT code's by a mean 0.004 eV (0.6% of their mean size), and by at most 0.03."], "outcome": "The top is a saddle that was converged on DFT's forces, with a negative curvature along its mode. DFT relaxations from its two sides gave the structures before and after it. Those could stop at 0.05 eV/Å, so either may be a shelf and no true minimum.", "top_above_the_reactants_eV": {"rev-vdW-DF2": 0.15, "r²SCAN+rVV10": 0.16, "optB88-vdW": 0.14, "RPBE": 0.31, "range": "0.17 eV, 89% of their mean size (0.02 eV without RPBE)"}, "reaction_energy_eV": {"rev-vdW-DF2": -1.42, "r²SCAN+rVV10": -1.54, "optB88-vdW": -1.4, "RPBE": -1.21, "range": "0.33 eV, 24% of their mean size (0.14 eV without RPBE)", "signs": "agree"}, "rates": {"about": "By transition-state theory, at kT/h over the highest in free energy of the top and the two sides, with no tunnelling, diffusion or count of equivalent paths. Where two fragments meet, a constant is per site, and is to be multiplied by both coverages. The adsorbate's atoms vibrate harmonically on a rigid slab, with imaginary modes and those under 50 cm⁻¹ raised to that, which understates the entropy of what is loosely bound.", "°C": [200, 300, 400], "forward": {"rev-vdW-DF2_zero_point_change_to_the_top_eV": -0.05, "rev-vdW-DF2_prefactor_over_the_top_at_300_°C_per_s": "4.1e+12", "log10_rate_constant_per_s": {"rev-vdW-DF2": [11.5, 11.7, 11.9], "r²SCAN+rVV10": [11.3, 11.6, 11.8], "optB88-vdW": [11.6, 11.8, 12.0], "RPBE": [9.7, 10.3, 10.6], "range": [1.9, 1.5, 1.4], "range_without_RPBE": [0.3, 0.2, 0.2]}}, "backward": {"rev-vdW-DF2_zero_point_change_to_the_top_eV": 0.0, "rev-vdW-DF2_prefactor_over_the_top_at_300_°C_per_s": "1.4e+12", "log10_rate_constant_per_s": {"rev-vdW-DF2": [-4.6, -1.6, 0.4], "r²SCAN+rVV10": [-6.0, -2.9, -0.6], "optB88-vdW": [-4.3, -1.4, 0.6], "RPBE": [-4.1, -1.3, 0.7], "range": [1.9, 1.6, 1.3], "range_without_RPBE": [1.7, 1.5, 1.2]}}}, "in_rev-vdW-DF2": {"apart": {"cyclo[C(CH3)(O)CHCHCHCH]*": "O to 1 Ru; C to 1 Ru (×3); C to 2 Ru", "(MeCp)*": "C to 1 Ru (×5)", "O*": "O to 3 Ru"}, "along_the_path": {"before": {"eV_against_the_top_on_the_structures_mesh": -0.15, "parting_C5–O6_Å": 1.49, "bonded": "O to 2 Ru; C to 1 Ru (×4)"}, "top": {"eV_against_the_top_on_the_structures_mesh": 0.0, "parting_C5–O6_Å": 1.79, "bonded": "O to 3 Ru; C to 1 Ru (×4)"}, "after": {"eV_against_the_top_on_the_structures_mesh": -0.94, "parting_C5–O6_Å": 2.77, "bonded": "O to 3 Ru; C to 1 Ru (×2); C to 2 Ru"}}, "at_the_top": {"bonds_to_the_slab_Å": {"O6–Ru(s)": [2.02, 2.1, 2.15], "C7–Ru(s)": [2.21], "C9–Ru(s)": [2.14], "C11–Ru(s)": [2.33], "C13–Ru(s)": [2.22]}, "own_bonds_Å": {"C1–C5": 1.5, "C5–C7": 1.49, "C7–C9": 1.49, "C9–C11": 1.47, "C5–C13": 1.49, "C11–C13": 1.45}, "bader_charge_e": -0.94, "bader_charges_e": {"C1": 0.04, "C5": 0.17, "O6": -0.87, "C7": -0.14, "C9": -0.13, "C11": -0.13, "C13": -0.13}, "work_function_eV": {"clean": 5.3, "with_it": 4.22}, "d_band_centre_of_the_bonded_atoms_when_clean_eV": -1.46, "largest_move_of_a_slab_atom_Å": 0.15, "wavenumbers_cm-1": "385i 104 113 124 228 241 274 306 347 389 418 463 566 580 638 720 766 780 818 881 889 922 936 982 988 1025 1120 1188 1220 1251 1299 1332 1349 1420 1427 2929 2998 3019 3029 3029 3036 3073", "structure_Å": "C1 0.00 0.00 3.80; H2 -0.33 0.57 4.68; H3 -0.48 -0.99 3.83; H4 1.09 -0.12 3.85; C5 -0.40 0.75 2.56; O6 0.29 -0.38 1.35; C7 0.26 2.02 2.18; H8 1.21 2.27 2.66; C9 -0.79 3.07 2.09; H10 -0.69 4.00 2.66; C11 -2.08 2.36 2.11; H12 -3.00 2.84 2.44; C13 -1.85 0.94 2.26; H14 -2.59 0.28 2.72; Ru(s) 1.82 -1.15 0.06; Ru(s) 0.48 1.30 0.11; Ru(s) -0.98 -1.18 0.01; Ru(s) -0.89 3.58 0.01; Ru(s) -2.28 1.20 0.10"}}, "run_times": ["a search for a fragment's poses with the learned potential PET-MAD (78 atoms): 667 s on 16 vCPUs (Intel Xeon).", "a search for a step's saddles with the learned potential PET-MAD (78 atoms): 1,380 s on 16 vCPUs (Intel Xeon).", "rev-vdW-DF2 search for a saddle and its ends in our DFT code, with the learned potential PET-MAD choosing the steps (78 atoms): 489 s on 16 vCPUs (AMD EPYC).", "rev-vdW-DF2 relaxation of a slab in our DFT code (64 atoms): 29 s on 16 vCPUs (AMD EPYC).", "rev-vdW-DF2 single point on a slab in our DFT code, with a search for lower electronic states, 3 runs (64 to 78 atoms): 18 to 319 s each on 16 vCPUs (AMD EPYC).", "r²SCAN+rVV10 single point on a slab in our DFT code, with a search for lower electronic states, 2 runs (64 to 78 atoms): 115 to 244 s each on 16 vCPUs (AMD EPYC, Intel Xeon).", "optB88-vdW single point on a slab in our DFT code, with a search for lower electronic states, 2 runs (64 to 78 atoms): 35 to 117 s each on 16 vCPUs (AMD EPYC, Intel Xeon).", "RPBE single point on a slab in our DFT code, with a search for lower electronic states, 2 runs (64 to 78 atoms): 31 to 64 s each on 16 vCPUs (AMD EPYC, Intel Xeon).", "searches for saddles and their ends with a learned potential, and not DFT (78 atoms): 5 s on one shared H100.", "rev-vdW-DF2 force constants of an adsorbate by finite differences in our DFT code, 3 runs (78 atoms): 592 to 1,734 s each on 16 vCPUs (Intel Xeon)."]}